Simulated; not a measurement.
{"subject": "Segregation of W in place of Al to the Σ3 (111)[1-10] symmetric tilt boundary of IrAl (CsCl type)", "series": ["Guests in place of Al at the Σ3 (111)[1-10] symmetric tilt boundary of IrAl (CsCl type), in which the guest changes", "W in place of Al at the grain boundaries of IrAl (CsCl type), in which the boundary changes"], "method": "Plane-wave PAW r²SCAN, at a cutoff of 570 eV, with no spin–orbit coupling, zero-point energy or entropy. The periodic cell has 128 sites and one guest for every 0.62 nm² of the boundary, 8.5 Å from its images. Its size is fixed, and its second boundary, whose atoms are held, is 14.5 Å away. The learned potential PET-MAD proposed forms at the boundary from 24 starts. r²SCAN relaxed 2 of those forms, mostly the likeliest to be lowest. The perfect crystal, in a cell of 128 sites, was searched likewise. Throughout, the perfect crystal included, the guest replaces one Al atom. It may prefer another sort of site, which isn't compared here. A guest beside a vacancy wasn't tried, and a large one may lie lower there. Relaxations ran to 0.015 eV/Å, looser than the program's default, on 6 k-points with a Gaussian smearing of 0.25 eV. Each energy is a single point on 32 k-points, at a smearing of 0.15 eV, with a search for lower electronic states, extrapolated to no smearing. In those the program solves a few k-points and interpolates to the rest, which isn't its default, and the search's trials take a coarser mesh. The other cells' meshes are about as dense. The other methods are such single points on r²SCAN's lowest structures, scaled to their own volume of IrAl: PBEsol (330 eV, lengths × 0.9984) and RPBE (330 eV, lengths × 1.0128). Neighbours are an element's atoms up to 1.25 times as far as its nearest. A segregation energy is a form's energy less that of the guest's lowest form in the perfect crystal, so a negative one means that the boundary binds it. Whether the guest would dissolve or precipitate isn't tested.", "known_errors": "In our tests on 6 cases in conducting compounds, twice the area moved the lowest segregation energy by 0.03 eV on average (3% of the mean size, and at most 0.05 eV), and the change in the work of separation by 0.02 eV on average (2% of the mean size, and at most 0.03 eV). Harder searches on other potentials found a form over 0.05 eV lower, in the bulk or at the boundary, in 1 of 20 random cases, and on the faces in 1 of 20. The wider cells were of NiAl, RuAl and TiN, the searches were in those, ZrN and TaN, and neither had a silicide or an antisite. Perfect IrAl is barely stable against vacancies, and in r²SCAN slightly unstable. ", "lab_check": "Too few measurements could be compared to pass or fail our segregation energies in conducting compounds. Against the only one, a loosely measured free energy in NiAl, r²SCAN bound the guest too strongly, by 438% of the measured size.", "clean_boundary": {"method": "r²SCAN", "crystal": "CsCl type", "sigma": 3, "disorientation_deg": 60.0, "energy_J_m2": 1.556, "excess_volume_A": 0.63, "work_of_separation_J_m2": 3.53, "roomiest_hole_radius_A": 2.11, "roomiest_hole_radius_in_the_bulk_A": 1.67, "repeat_in_coincidence_cells": 1, "found_by": "A search of 949 trials on interatomic potentials, ranked by the learned PET-MAD, varied the grains' slide, the boundary's number of atoms and its repeat, at the crystal's composition. r²SCAN relaxed the lowest candidates, and this is the lowest of those that ended soundly, or the simplest that ties with it."}, "in_the_perfect_crystal": [{"form": "in place of Al", "r²SCAN": {"site_without_the_guest": {"neighbours": "8 Ir at a mean 2.59 Å and 6 Al at a mean 2.99 Å", "Voronoi_volume_A3": 13.4}, "guest_to_neighbours_A": {"Ir": [2.61, 2.61, 2.61, 2.61, 2.61, 2.61, 2.61, 2.61], "Al": [3.03, 3.03, 3.03, 3.03, 3.03, 3.03]}, "guest_Voronoi_volume_A3": 13.8, "largest_move_of_the_host_A": 0.03, "guest_Bader_charge_e": 1.24}}], "at_the_boundary": [{"form": "in place of Al, on the plane (the roomiest site)", "such_places_per_nm2": 6.44, "r²SCAN": {"site_without_the_guest": {"neighbours": "8 Ir at a mean 2.81 Å and 6 Al at a mean 3.13 Å", "Voronoi_volume_A3": 17.4}, "guest_to_neighbours_A": {"Ir": [2.72, 2.72, 2.72, 2.72, 2.72, 2.72, 2.95, 2.95], "Al": [3.15, 3.15, 3.15, 3.15, 3.15, 3.15]}, "guest_Voronoi_volume_A3": 17.1, "largest_move_of_the_host_A": 0.06, "guest_Bader_charge_e": 1.17, "segregation_energy_eV": -2.98}}, {"form": "in place of Al, 2.0 Å from the plane (the tightest site)", "such_places_per_nm2": 12.88, "r²SCAN": {"site_without_the_guest": {"neighbours": "7 Ir at a mean 2.61 Å and 6 Al at a mean 3.09 Å", "Voronoi_volume_A3": 15.2}, "guest_to_neighbours_A": {"Ir": [2.48, 2.48, 2.48, 2.69, 2.7, 2.7, 2.71], "Al": [3.1, 3.1, 3.1, 3.16, 3.16, 3.16]}, "guest_Voronoi_volume_A3": 15.3, "largest_move_of_the_host_A": 0.12, "guest_Bader_charge_e": 1.25, "segregation_energy_eV": -2.08}}], "lowest_form": {"segregation_energy_eV": {"r²SCAN": -2.98, "PBEsol": -2.77, "RPBE": -2.54}, "agreement": "The methods agree on the sign. In r²SCAN, PBEsol and RPBE the boundary binds the guest. They span 0.44 eV, or 15% of the largest."}, "cohesion": {"method": "The cell is parted at the weakest cut that was found for the clean boundary (others may be as weak) by 13 Å of vacuum, with a dipole correction, and relaxed. The change in the work of separation is the guest's energy on the faces less that in its lowest form at the boundary (Rice and Wang's measure), so a positive one strengthens it and a negative one embrittles it. This is ideal brittle parting, with no plasticity, and it matters only as far as the guest gathers there. r²SCAN relaxed 5 of the potential's forms on the faces.", "lab_check": "Too few measurements could be compared to pass or fail our changes to cohesion in conducting compounds. r²SCAN had the right sign for 0 of 2 guests that mechanical tests find to strengthen NiAl's boundaries, or for 2 of 2 with the guest left where the cut finds it. No other compound was checked.", "doubts": ["Some of these results are doubtful; see the notes after them."], "with_the_guest_in_its_lowest_form_on_or_just_under_either_face": {"form": "in place of Al, 1.4 Å beneath the outermost plane of a face that ends in Al", "r²SCAN": {"site_without_the_guest": {"neighbours": "7 Ir at a mean 2.64 Å and 6 Al at a mean 2.97 Å", "Voronoi_volume_A3": 15.3}, "guest_to_neighbours_A": {"Ir": [2.5, 2.5, 2.5, 2.74, 2.74, 2.74, 2.82], "Al": [2.87, 2.87, 2.87, 3.17, 3.17, 3.17]}, "guest_Voronoi_volume_A3": 16.0, "largest_move_of_the_host_A": 0.08, "guest_Bader_charge_e": 1.11, "change_in_work_function_eV": -0.49, "segregation_energy_eV": -2.73}, "change_in_work_of_separation_eV_per_guest": {"r²SCAN": 0.25, "PBEsol": 0.3, "RPBE": 0.24}, "at_this_coverage": {"r²SCAN": {"J_m2": 0.06, "percent_of_the_clean_work": 1.8}}, "agreement": "The methods agree on the sign. In r²SCAN, PBEsol and RPBE it raises the work of separation of the boundary. They span 0.06 eV, or 20% of the largest."}, "with_the_guest_left_where_that_cut_finds_it": {"form": "in place of Al, in the outermost plane of a face that ends in Al", "r²SCAN": {"site_without_the_guest": {"neighbours": "4 Ir at a mean 2.59 Å and 3 Al at a mean 2.85 Å"}, "guest_to_neighbours_A": {"Ir": [2.51, 2.51, 2.51, 2.51], "Al": [2.91, 2.91, 2.91]}, "largest_move_of_the_host_A": 0.08, "guest_Bader_charge_e": 0.96, "change_in_work_function_eV": -0.73, "segregation_energy_eV": -1.32}, "change_in_work_of_separation_eV_per_guest": {"r²SCAN": 1.66, "PBEsol": 1.78, "RPBE": 1.54}, "at_this_coverage": {"r²SCAN": {"J_m2": 0.43, "percent_of_the_clean_work": 12.1}}, "agreement": "The methods agree on the sign. In r²SCAN, PBEsol and RPBE it raises the work of this parting, which isn't the easiest. They span 0.24 eV, or 13% of the largest."}, "notes_on_the_results": {"doubts": ["So its faces are metastable, and the value of a guest that disturbs them is unsure by up to about 0.3 eV."]}}, "structure": {"about": "The lowest form at the boundary, relaxed in r²SCAN, in Å, from the guest outwards. The boundary is normal to z.", "cell": [[8.467, 0.0, 0.0], [4.234, 7.333, 0.0], [0.0, 0.0, 28.918]], "atoms": "W 0.00 0.00 0.00; Ir 0.00 -2.39 1.30; Ir -2.07 1.20 1.30; Ir -2.07 1.20 -1.30; Ir 0.00 -2.39 -1.30; Ir 2.07 1.20 1.30; Ir 2.07 1.20 -1.30; Ir 0.00 0.00 2.95; Ir 0.00 0.00 -2.95; Al -2.13 -1.23 1.97; Al -2.13 -1.23 -1.97; Al 2.13 -1.23 1.96; Al 0.00 2.46 1.96; Al 0.00 2.46 -1.96; Al 2.13 -1.23 -1.96; Al 4.24 0.04 0.00; Al 2.15 3.65 0.00; Al 0.00 -2.44 3.79; Al -2.11 1.22 3.79; Al -2.11 1.22 -3.79; Al 0.00 -2.44 -3.79; Al 2.12 1.22 3.79; Al 2.12 1.22 -3.79; Ir -4.23 -2.44 -1.28; Ir -4.23 -2.44 1.28; Ir 4.23 0.01 2.95; Ir 2.13 3.66 2.95; Ir 2.13 3.66 -2.95; Ir 4.24 0.01 -2.95; Ir -2.11 -1.22 4.66; Ir -2.11 -1.22 -4.66; Ir 2.12 -1.22 4.66; Ir 0.00 2.44 4.66; Al 4.24 2.45 1.93; Ir 0.00 2.44 -4.66; Al 4.24 2.45 -1.93; Ir 2.12 -1.22 -4.66; Al 0.00 0.00 5.49; Al 0.00 0.00 -5.49; Al -4.23 -2.44 3.78; Al -4.23 -2.44 -3.78; Ir 4.23 2.44 4.66; Ir 4.23 2.44 -4.66; Ir 2.12 1.22 6.38; Ir 0.00 -2.44 6.38; Ir -2.12 1.22 6.38; Ir -2.12 1.22 -6.38; Ir 0.00 -2.45 -6.38; Ir 2.12 1.22 -6.38; Al -2.12 -3.67 5.48; Al -4.23 0.00 5.48; Al -4.23 0.00 -5.48; Al -2.12 -3.67 -5.48; Al 6.32 3.65 0.00; Al -2.12 -1.22 7.23; Al 2.12 -1.22 7.23; Al 0.00 2.45 7.23; Al -2.12 -1.22 -7.23; Al 2.12 -1.22 -7.23; Al 0.00 2.45 -7.23; Ir 6.34 3.66 2.95; Ir 6.34 3.66 -2.95; Ir -4.23 -2.44 6.37; Ir -4.23 -2.44 -6.37; Ir 0.00 0.00 8.08; Ir 0.00 0.00 -8.08; Al 4.23 2.44 7.23; Al 4.23 2.44 -7.23; Ir 4.23 0.00 8.08; Ir 2.12 -3.67 8.08; Ir -2.12 -3.67 8.08; Ir -4.23 0.00 -8.08; Ir -2.12 -3.67 -8.08; Al -6.35 -3.67 5.48; Al -6.35 -3.67 -5.48; Al 2.12 1.22 8.97; Al 0.00 -2.44 8.97; Al -2.12 1.22 8.97; Al 2.12 1.22 -8.97; Al 0.00 -2.44 -8.97; Al -2.12 1.22 -8.97; Ir 2.12 -1.22 9.80; Ir 0.00 2.44 9.80; Ir 2.12 -1.22 -9.80; Ir 0.00 2.44 -9.80; Ir -2.12 -1.22 9.80; Ir -2.12 -1.22 -9.80; Al -4.23 -2.44 8.97; Al -4.23 -2.44 -8.97; Al 0.00 0.00 10.67; Al 0.00 0.00 -10.67; Ir -6.35 -3.67 -8.08; Ir 4.23 2.44 9.80; Ir 4.23 2.44 -9.80; Al 4.23 0.00 10.67; Al 2.12 3.67 10.67; Al 2.12 3.67 -10.67; Al 4.23 0.00 -10.67; Ir 2.11 1.22 11.49; Ir 2.11 1.22 -11.49; Ir 0.00 -2.45 11.49; Ir -2.12 1.22 11.49; Ir 0.00 -2.45 -11.49; Ir -2.12 1.22 -11.49; Ir -4.24 -2.45 11.49; Ir -4.24 -2.45 -11.49; Al 2.11 -1.22 12.50; Al 0.00 2.44 12.50; Al -2.12 -1.22 12.50; Al 2.11 -1.22 -12.50; Al 0.00 2.44 -12.50; Al -2.12 -1.22 -12.50; Al 6.35 3.67 10.67; Al 6.35 3.67 -10.67; Ir 0.00 0.00 -13.17; Ir 0.00 0.00 13.17; Al 4.23 2.44 12.50; Al 4.23 2.44 -12.50; Ir 4.23 0.00 -13.17; Ir 4.23 0.00 13.17; Ir 2.11 3.67 -13.17; Ir 2.11 3.67 13.17; Al 2.11 1.22 14.46; Al -2.12 1.22 14.46; Al 0.00 -2.45 14.46; Ir 6.35 3.67 -13.17; Ir 6.35 3.67 13.17; Al -4.24 -2.45 14.46"}, "run_times": ["relaxations with the learned potential PET-MAD, which propose the guest's sites, 3 runs (128 atoms): 43 to 72 s each on 16 vCPUs (AMD EPYC, Intel Xeon).", "r²SCAN relaxation, 6 runs (128 atoms): 139 to 627 s each on 8 vCPUs (AMD EPYC, Intel Xeon).", "r²SCAN single point, with a search for lower electronic states, in the DFT code, 2 runs (128 atoms): 34 to 38 s each on one H200.", "r²SCAN single point, with a search for lower electronic states, in the DFT code, 3 runs (128 atoms): 594 to 861 s each on 16 vCPUs (AMD EPYC).", "PBEsol stresses of the perfect crystal, for its lattice, in the DFT code (2 atoms): 8 s on 16 vCPUs (AMD EPYC).", "PBEsol single point, with a search for lower electronic states, in the DFT code, 2 runs (128 atoms): 192 to 267 s each on 16 vCPUs (AMD EPYC, Intel Xeon).", "PBEsol single point, with a search for lower electronic states, in the DFT code, 2 runs (128 atoms): 16 to 23 s each on one H200.", "RPBE stresses of the perfect crystal, for its lattice, in the DFT code (2 atoms): 8 s on 16 vCPUs (AMD EPYC).", "RPBE single point, with a search for lower electronic states, in the DFT code, 2 runs (128 atoms): 244 to 347 s each on 16 vCPUs (Intel Xeon).", "RPBE single point, with a search for lower electronic states, in the DFT code, 2 runs (128 atoms): 22 to 29 s each on one H200.", "PBEsol single point, with a search for lower electronic states, in the DFT code, 3 runs (128 atoms): 19 to 32 s each on one H100.", "RPBE single point, with a search for lower electronic states, in the DFT code, 3 runs (128 atoms): 17 to 30 s each on one H100.", "r²SCAN relaxation (128 atoms): 13 s on one H100.", "r²SCAN relaxation, 6 runs (128 atoms): 260 to 1,035 s each on 16 vCPUs (AMD EPYC, Intel Xeon).", "r²SCAN single point, with a search for lower electronic states, in the DFT code, 3 runs (128 atoms): 57 to 80 s each on one H100."]}